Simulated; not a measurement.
{"formula": "C22H30MgO10", "space_group": "P-1", "property": "band gap", "method": {"name": "HSE06, without phonons or spin–orbit coupling, but for the values that name the coupling", "program": "dft", "known_error": "In our tests on crystals of molecules or rare-gas atoms, HSE06's gap was 2 to 4.6 eV narrower than our G₀W₀'s and 3.8 narrower than one measured band gap, though 0.3 above one edge of absorption."}, "notes": ["Coordinates of k are in the reciprocal axes of the conventional cell."], "structure": {"cell": {"a": 8.09, "b": 8.243, "c": 9.313, "alpha": 100.71, "beta": 90.97, "gamma": 114.49}, "sites": [["Mg", "1a", 0, 0, 0], ["H", "2i", 0.0092, 0.683, 0.4931], ["H", "2i", 0.0117, 0.1545, 0.5987], ["H", "2i", 0.0296, 0.2239, 0.2594], ["H", "2i", 0.1047, 0.5879, 0.8846], ["H", "2i", 0.167, 0.9338, 0.7596], ["H", "2i", 0.1461, 0.5849, 0.6985], ["H", "2i", 0.2068, 0.875, 0.4695], ["H", "2i", 0.2085, 0.45, 0.7956], ["H", "2i", 0.3119, 0.1915, 0.5938], ["H", "2i", 0.3933, 0.3121, 0.874], ["H", "2i", 0.3769, 0.5964, 0.05], ["H", "2i", 0.4428, 0.4758, 0.1599], ["H", "2i", 0.5118, 0.7863, 0.522], ["H", "2i", 0.4693, 0.4107, 0.5753], ["H", "2i", 0.4805, 0.8243, 0.8557], ["C", "2i", 0.0719, 0.7742, 0.419], ["C", "2i", 0.0793, 0.658, 0.2687], ["C", "2i", 0.1067, 0.5016, 0.7811], ["C", "2i", 0.1333, 0.7913, 0.1657], ["C", "2i", 0.2251, 0.5959, 0.3003], ["C", "2i", 0.319, 0.9244, 0.1813], ["C", "2i", 0.3725, 0.0849, 0.1241], ["C", "2i", 0.4236, 0.7141, 0.2876], ["C", "2i", 0.4608, 0.902, 0.2595], ["C", "2i", 0.4538, 0.2745, 0.5809], ["C", "2i", 0.4657, 0.6117, 0.1461], ["O", "2i", 0.0094, 0.7879, 0.0824], ["O", "2i", 0.0439, 0.9029, 0.7889], ["O", "2i", 0.186, 0.451, 0.3374], ["O", "2i", 0.272, 0.1325, 0.0564], ["O", "2i", 0.3834, 0.9736, 0.7062]], "relaxed_in": "r²SCAN+rVV10", "starting_structure": "a measured one from the Crystallography Open Database"}, "values": {"band_gap_eV": 4.47, "gap_type": "direct", "valence_top_at": "zone-boundary point k = (0, 0.5, 0)", "conduction_bottom_at": "zone-boundary point k = (0, 0.5, 0)", "least_direct_gap_eV": 4.47, "band_gap_with_spin_orbit_eV": 4.47}, "ground_state": {"method": "r²SCAN+rVV10", "program": "dft", "energy_above_hull_meV_per_atom": 152, "band_gap_eV": 3.43, "magnetic_order": "none"}, "notes_on_the_results": {"notes": ["Spin–orbit coupling doesn't change the gap in r²SCAN on this structure, and so is taken not to change HSE06's.", "The remaining notes are on the crystal's structure and ground state.", "Its volume ends 6% smaller than in the measured structure from which it began. The calculation leaves out thermal and zero-point expansion."]}, "run_times": {"this_property": ["HSE06 single point with band energies (63 atoms, 12 k-points, bands at 8 k-points): 51 s on 16 vCPUs (Intel Xeon).", "r²SCAN single point, 2 runs (63 atoms): 15 s (18 k-points) and 31 s (80 k-points) on 16 vCPUs (Intel Xeon).", "r²SCAN single point with band energies, 2 runs (63 atoms, 18 k-points): 10 s (bands at 52 k-points) and 41 s (bands at 107 k-points) on 16 vCPUs.", "r²SCAN+SOC single point with band energies (63 atoms, 18 k-points, with a search for the band edges over many further k-points): 31 s on 16 vCPUs (AMD EPYC).", "Together these used 48 vCPU-minutes.", "Of these, the runs added for a study of the band edges with spin–orbit coupling (methods run: r²SCAN, r²SCAN+SOC) used 34 vCPU-minutes.", "A calculation may also rest on runs that weren't added for it."]}}